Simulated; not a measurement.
{"formula": "MgZn3S4", "space_group": "Pm", "property": "effective masses", "method": {"name": "r²SCAN without spin–orbit coupling or phonons, as the bare bands' conductivity masses, averaged over each edge's carriers at 300 K", "program": "The DFT code and BoltzTraP2 26.3.1", "known_error": "In our tests against HSE06 with spin–orbit coupling, r²SCAN's mean masses were 8% off for the electrons of 12 semiconductors and 13% off for the holes of nine, which were mostly too light."}, "notes": ["A carrier's mass is the harmonic mean over directions.", "The distance to the next band is the least at one k-point, among the states within 0.1 eV of the edge.", "The remaining notes are on the crystal's structure and ground state.", "The gap in r²SCAN is typically 20 to 30% too narrow, by our tests."], "values": {"electron_mass_mₑ": 0.22, "electron_masses_by_direction_mₑ": {"along b": 0.22, "at 19° from the normal to the ab plane": 0.22, "at 19° from a": 0.23}, "electron_density_of_states_mass_mₑ": 0.22, "effective_density_of_conduction_states_at_300_K_per_cm3": 2.6e+18, "conduction_bottom_at": "Γ", "distance_to_the_next_conduction_band_eV": 0.83, "hole_mass_mₑ": 1.3, "hole_masses_by_direction_mₑ": {"along b": 1.1, "at 2° from c": 1.3, "at 2° from the normal to the bc plane": 1.7}, "hole_density_of_states_mass_mₑ": 1.7, "effective_density_of_valence_states_at_300_K_per_cm3": 5.8e+19, "valence_top_at": "Γ", "distance_to_the_next_valence_band_eV": 0.01}, "structure": {"cell": {"a": 6.308, "b": 3.856, "c": 6.694, "beta": 90.03}, "sites": [["Mg", "1a", 0, 0, 0], ["Zn", "1a", 0.4992, 0, 0.6632], ["Zn", "1b", 0.4993, 0.5, 0.17], ["Zn", "1b", 1, 0.5, 0.5004], ["S", "1a", 0.1276, 0, 0.6577], ["S", "1a", 0.6125, 0, 0.9988], ["S", "1b", 0.1301, 0.5, 0.1768], ["S", "1b", 0.6271, 0.5, 0.5006]], "relaxed_in": "r²SCAN", "starting_structure": "a calculated one from the Alexandria database"}, "ground_state": {"method": "r²SCAN", "program": "dft", "energy_above_hull_meV_per_atom": 19, "magnetic_order": "none"}, "run_times": {"this_property": ["r²SCAN single point with band energies (8 atoms, 54 k-points, bands at 95 k-points): 14 s on 4 vCPUs (AMD EPYC).", "r²SCAN single point with band energies, 4 runs (8 atoms, 54 k-points): from 8 s (bands at 257 k-points) to 10 s (bands at 320 k-points) on 16 vCPUs (AMD EPYC), summing to 35 s.", "BoltzTraP2, band interpolation and Boltzmann transport (8 atoms, 4 bands, 573 irreducible k-points): 7 s on 4 vCPUs (Intel Xeon).", "Together these used 11 vCPU-minutes."]}}